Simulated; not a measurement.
{"formula": "Tl2AgCuSe4", "space_group": "I-4", "property": "orbital make-up of the electronic states", "method": {"name": "r²SCAN+rVV10, with Löwdin's projections of the states", "program": "our DFT code", "known_error": "In our tests on 61 crystals, our DFT code and VASP agreed within 0.05 eV on a centre and 1 point on a share nine times in ten, but another choice of orbitals often changes a share by 10 to 60% of itself, and typically moves a centre by 0.1 eV, or by 0.3 for an early metal's d and 0.7 for a metal's p."}, "notes": ["Our DFT code projects the states on free atoms' orbitals, made orthogonal by Löwdin's method, and our own script averages over energy, so counts and shares are approximate.", "A shell's centre is the mean energy of the middle 80% of its filled states, over all its element's atoms, and its marks are the means around their 10% and 90% points. Its count includes its share of the bonds, so a formally empty shell has one too.", "Energies are from the Fermi level, and states are counted down to −12 eV, or −17 for Tl 6s, Tl 6p and Se 4p. A shell may have gaps between its marks, so its centre is a mean and needn't be a level. Weight in a distant band can pull a mark far out, and the centre too.", "Densities of states are of both spins, and are converged to about 5%, except beside narrow peaks and in dips. Those at the Fermi level are averaged over about 0.1 eV, so beside a steep edge they take in its tail.", "The rest of the states lies in shells that aren't named, such as most elements' outer s, or in no orbital, as between the atoms. Most metals' empty p shells aren't projected on, so their neighbours' counts and shares take in part of that weight.", "These states are calculated without spin–orbit coupling, which would split Se 4p and Tl 6p.", "The remaining notes are on the crystal's structure and ground state.", "r²SCAN+rVV10 puts Cu's and Ag's filled d levels too high, so such a compound's gap is typically 0.6 to 1.1 eV too narrow, and can close."], "structure": {"cell": {"a": 5.957, "c": 12.136}, "sites": [["Tl", "2a", 0, 0, 0], ["Tl", "2c", 0, 0.5, 0.25], ["Ag", "2b", 0, 0, 0.5], ["Cu", "2d", 0, 0.5, 0.75], ["Se", "8g", 0.2219, 0.267, 0.6322]], "relaxed_in": "r²SCAN+rVV10", "starting_structure": "a calculated one from the Open Quantum Materials Database"}, "values": {"filled_shells": {"Tl 6s": {"electrons_per_atom": 1.3, "centre_eV": -6.71, "lower_mark_eV": -10.8, "upper_mark_eV": -3.4}, "Tl 6p": {"electrons_per_atom": 1.5, "centre_eV": null, "lower_mark_eV": null, "upper_mark_eV": -1.5}, "Ag 4d": {"electrons_per_atom": 9.8, "centre_eV": -3.74, "lower_mark_eV": -4.6, "upper_mark_eV": -1.9}, "Cu 3d": {"electrons_per_atom": 9.7, "centre_eV": -2.11, "lower_mark_eV": -3.6, "upper_mark_eV": -0.8}, "Se 4p": {"electrons_per_atom": 4.6, "centre_eV": -3.18, "lower_mark_eV": -5.9, "upper_mark_eV": -0.9}}, "states_at_the_fermi_level_per_eV_per_atom": 0.015, "mean_states_per_eV_per_atom_in_ranges_from_the_fermi_level": {"−1.5 to 0 eV": 0.62, "−0.3 to 0 eV": 0.17, "0 to 0.3 eV": 0.009, "0 to 1.5 eV": 0.3}, "shares_at_the_fermi_level_percent": {"Se 4p": 63, "Cu 3d": 24, "Ag 4d": 8, "Tl 6p": 1, "the rest": 3}, "states_at_the_fermi_level_per_eV_per_atom_of_its_element": {"Tl 6s": 0.0, "Tl 6p": 0.001, "Ag 4d": 0.009, "Cu 3d": 0.028, "Se 4p": 0.018}}, "ground_state": {"method": "r²SCAN+rVV10", "program": "our DFT code", "energy_above_hull_meV_per_atom": 20, "magnetic_order": "none"}, "notes_on_the_results": {"notes": ["Part of Tl 6p lies far down, among the s bands, which pull its lower mark down to −13.9 eV, and can pull its centre too, which comes out at −5.44 eV, so neither is given as a value.", "Within 1.5 eV of the Fermi level the density of states, per eV and atom and averaged over about 0.1 eV, is highest (0.98) at −1.30 eV. Within 1.5 eV of the Fermi level it is lowest (0.007) at +0.10 eV."]}, "run_times": {"this_property": ["Our DFT code, r²SCAN+rVV10 single point with density of states (8 atoms, 7×7×7 k-mesh, 12×12×12 k-mesh for the density of states): 62 s on 16 vCPUs (Intel Xeon)."]}}